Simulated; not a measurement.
{"formula": "CrGeRuO6", "space_group": "P4_2nm", "property": "refractive index and optical absorption", "method": {"name": "r²SCAN+U by independent particles, moved to HSE06's gap, without excitons, local fields, phonons or spin–orbit coupling", "program": "dft", "known_error": "We have no test on magnets, and in our tests on 54 other crystals with direct gaps over 1.2 eV, it missed the refractive index measured below the gap by 3% on average."}, "notes": ["The onsets share the error of HSE06's gap. In our tests on 44 magnetic insulators of 3d metals, HSE06 missed the measured gap, mostly an edge of absorption, by 0.7 eV on average, and was usually too wide.", "The remaining notes are on the crystal's structure and ground state.", "r²SCAN+U can choose the wrong magnetic order, or give one to a crystal that really has none."], "caution": "Some of these results are doubtful; see the notes after them.", "structure": {"cell": {"a": 4.512, "c": 8.808}, "sites": [["Cr", "2a", 0, 0, 0], ["Ge", "2a", 0, 0, 0.3326], ["Ru", "2a", 0, 0, 0.6699], ["O", "4c", 0.191, 0.191, 0.4967], ["O", "4c", 0.1914, 0.1914, 0.1714], ["O", "4c", 0.203, 0.203, 0.833]], "relaxed_in": "r²SCAN+U (U = 1 eV on Cr)", "starting_structure": "a calculated one from the Alexandria database"}, "values": {"refractive_index_at_long_wavelengths": 2.81, "electronic_permittivity": 7.91, "refractive_index_at_589_nm": 2.99, "refractive_index_at_589_nm_by_polarisation": {"across c": 2.81, "along c": 3.33}, "birefringence_at_long_wavelengths": 0.144, "birefringence_at_589_nm": 0.519, "abbe_number": null, "onset_of_direct_absorption_at_1_per_μm_eV": 1.29, "onset_above_band_gap_eV": 0.02, "onset_of_direct_absorption_at_10_per_μm_eV": 1.71, "direct_absorption_at_589_nm_per_μm": 11, "efficiency_of_an_ideal_solar_cell_0.5_μm_thick_by_direct_absorption_percent": 32.3}, "ground_state": {"method": "r²SCAN+U", "program": "dft", "energy_above_hull_meV_per_atom": 15, "magnetic_order": "ferrimagnetic"}, "notes_on_the_results": {"notes": ["Every transition is moved up by 1.02 eV, which makes the least direct gap 1.28 eV, as in HSE06. That is also its band gap.", "The transition across r²SCAN+U's least direct gap, at A, is forbidden or nearly so: its Kane energy 2|p|²/m is under 0.01 eV. No transition at that point up to 3.0 eV higher has a mean Kane energy of 1 eV.", "Some polarisation reaches 1 per μm at 1.29 eV, and at 1.55 eV all of them do, a spread of 0.27 eV. By axis, it is first reached at 1.29 eV across c and 1.55 eV along c.", "Up to 8 eV, the mean ε₂, smoothed by 0.1 eV, has peaks of 3.8 at 1.8 eV, 8.7 at 2.6 eV and 8.7 at 7.5 eV.", "Light of 589 nm lies above the direct gap, so the index there is the real part of a complex one, which we haven't tested and which can change fast with the wavelength. The mean index rises by 0.0255 from 656 to 486 nm, for an Abbe number of 78.0, which doesn't count, since the crystal absorbs at or near those wavelengths.", "Sunlight (AM1.5G) offers 36.5 mA/cm² above the band gap of 1.28 eV, of which a film 500 nm thick on a mirror, with no reflection at its front, absorbs 35.8. With only the radiative loss of a perfect absorber with that gap, a film's efficiency would be 32.3%. That is as uncertain as the absorption near the edge.", "The shift exceeds the gap that it corrects, so the strength of the absorption near the edge is uncertain. Where that absorption is strong, the index is uncertain too, even at long wavelengths. In a magnet one shift for all transitions is crude, and those within an ion's own shell, which colour many such crystals, are missing.", "HSE06 can hold up moments and open a false gap in a compound of a 4d or 5d metal that is really a metal, as many ruthenates and molybdates are.", "The remaining notes are on the crystal's structure and ground state.", "The crystal has moments on Ru, which has no U, and in our tests on such compounds so narrow a gap in r²SCAN+U was typically a seventh of HSE06's.", "The ground state leaves out spin–orbit coupling, which is strong on Ru, and can change or remove the moments, and with them the order and any gap."]}, "run_times": {"this_property": ["HSE06 single point with band energies (18 atoms, 75 k-points, bands at 5 k-points, spin-polarised): 47 s on 16 vCPUs (AMD EPYC).", "r²SCAN+U single point with independent-particle optics (18 atoms, 192 k-points, 48-point k-mesh for the optics, 145 bands, k·p interpolation between the k-points, spin-polarised): 1.9 min on 4 vCPUs (AMD EPYC).", "r²SCAN+U single point with independent-particle optics (18 atoms, 192 k-points, 1 k-point for the optics, 41 empty bands, spin-polarised): 93 s on 4 vCPUs (AMD EPYC).", "Together these used 26 vCPU-minutes."]}}